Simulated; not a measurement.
{"formula": "La2MnAu3Ge4", "space_group": "P-4m2", "property": "relaxed structure and formation energy", "method": {"name": "r²SCAN", "program": "our DFT code", "known_error": "On magnetic metals in our tests, it missed measured formation enthalpies by 0.08 eV per atom and volumes by 2% on average. Its competing phases and elements may have used any of our builds. Put on one zero, their energies agreed within 0.13 meV per atom in nine of ten, but about one magnetic run in fifty ended in another state."}, "notes": ["A learned potential took the relaxation's first steps, and DFT finished it. No distortion of lower symmetry was looked for, except any that an order of spins or orbitals brings, so the crystal may be unstable against one.", "The values with spin–orbit coupling rest on a further run, with no atom moved and the spins started along c. All the others leave it out. In our tests on six compounds, our DFT code and VASP differed by 0.01 eV per atom on average in the coupling's effect on the formation energy.", "The hull is built from a list of measured and predicted phases of these elements, in the same method. Most of those were relaxed by a learned potential and then loosely by DFT, which in a few left the potential's cell as it was.", "In our tests the cohesive energies of 22 transition metals missed by 0.4 eV per atom on average, and a compound carries its elements' errors in proportion.", "The states at the Fermi level are averaged over about 0.1 eV.", "A label such as Au1 counts that element's sites, in the structure's order.", "The formation energy is relative to double hcp La, antiferromagnetic δ-Mn (lower in r²SCAN than its usual form), fcc Au and diamond Ge.", "Our list of phases has no other structure of this formula, so none was compared.", "r²SCAN can give a metal moments that are too large, or that the real one lacks, and can choose the wrong order."], "caution": "Some of these results are doubtful; see the notes after them.", "values": {"formation_energy_eV_per_atom": -0.645, "energy_above_hull_meV_per_atom": 10, "cohesive_energy_eV_per_atom": 4.33, "band_gap_eV": 0.0, "states_at_fermi_level_per_eV_per_atom": 0.26, "unenhanced_sommerfeld_coefficient_mJ_per_K2_per_mol_of_atoms": 0.62, "density_g_per_cm3": 9.67, "volume_Å3_per_atom": 20.84, "magnetic_order": "ferromagnetic", "kind_of_order_is_decided_in_this_method": false, "net_moment_μB_per_formula_unit": 4.2, "formation_energy_with_spin_orbit_eV_per_atom": -0.665, "band_gap_with_spin_orbit_eV": 0.0, "states_at_fermi_level_with_spin_orbit_per_eV_per_atom": 0.28, "dimensions_of_bonding": 3, "is_polar": false, "nearest_neighbours_Å": {"Au–Ge": 2.54, "Mn–Ge": 2.62, "La–Au": 3.36}, "neighbours": {"La": "6 Au (4 at 3.36 and 2 at 3.48 Å), 8 Ge (4 at 3.37 and 4 at 3.46 Å) and 2 Mn at 3.48 Å [1 more Ge at 4.11 Å]", "Mn": "4 Ge at 2.62 Å, 4 Au at 3.12 Å and 4 La at 3.48 Å", "Au1": "4 Ge at 2.62 Å, 4 Mn at 3.12 Å and 4 La at 3.48 Å", "Au2": "5 Ge (1 at 2.54 and 4 at 2.61 Å) and 4 La at 3.36 Å", "Ge1 and Ge2": "4 Au at 2.61 Å, 4 Ge at 3.12 Å and 4 La at 3.46 Å [distorted cuboctahedron]", "Ge3": "3 Au (1 at 2.54 and 2 at 2.62 Å), 2 Mn at 2.62 Å and 4 La at 3.37 Å"}, "lowest_mixture_of_other_formulas": [{"formula": "LaAuGe", "space_group": "P6_3mc", "share_of_atoms": 0.6, "formation_energy_eV_per_atom": -0.977, "structure_is_from": "the Materials Project"}, {"formula": "MnAu", "space_group": "P4/mmm", "share_of_atoms": 0.2, "formation_energy_eV_per_atom": -0.345, "structure_is_from": "the Materials Project"}, {"formula": "Ge", "share_of_atoms": 0.2}], "energy_above_that_mixture_meV_per_atom": 10}, "structure": {"cell": {"a": 4.41, "c": 10.719}, "sites": [["La", "2g", 0, 0.5, 0.2515], ["Mn", "1a", 0, 0, 0], ["Au", "1b", 0.5, 0.5, 0], ["Au", "2g", 0, 0.5, 0.6309], ["Ge", "1c", 0.5, 0.5, 0.5], ["Ge", "1d", 0, 0, 0.5], ["Ge", "2g", 0, 0.5, 0.8676]], "relaxed_in": "r²SCAN", "before_relaxation": {"source": "a calculated one from the Alexandria database", "space_group": "P-4m2", "cell": {"a": 4.429, "c": 10.788}, "sites": [["La", "2g", 0, 0.5, 0.2486], ["Mn", "1a", 0, 0, 0], ["Au", "1b", 0.5, 0.5, 0], ["Au", "2g", 0, 0.5, 0.6348], ["Ge", "1c", 0.5, 0.5, 0.5], ["Ge", "1d", 0, 0, 0.5], ["Ge", "2g", 0, 0.5, 0.8706]]}}, "notes_on_the_results": {"notes": ["The magnetic order is undecided, since the lowest states are too close to rank with confidence."]}, "run_times": {"relaxation_and_ground_state": ["The learned potential PET-OMat, first guess at the structure, which DFT may not use (10 atoms): 14 s on 4 vCPUs (AMD EPYC).", "Our DFT code, r²SCAN single point, 2 runs (10 atoms, spin-polarised): 17 s (64 k-points) and 29 s (256 k-points, light settings) on 4 vCPUs (AMD EPYC).", "Our DFT code, r²SCAN single point, 9 runs (spin-polarised): from 19 s (20 atoms, 128 k-points, light settings) to 64 s (20 atoms, 256 k-points) on 16 vCPUs (AMD EPYC), summing to 5.1 min.", "Our DFT code, r²SCAN relaxation (10 atoms, 196 k-points, spin-polarised, 5 steps): 23 s on 16 vCPUs (AMD EPYC).", "Our DFT code, r²SCAN single point with band energies (10 atoms, 512 k-points, bands at 121 k-points, spin-polarised): 39 s on 16 vCPUs (AMD EPYC).", "Our DFT code, r²SCAN single point with density of states (10 atoms, 147 k-points, 1,176-point k-mesh for the density of states, spin-polarised): 27 s on 16 vCPUs (AMD EPYC).", "Our DFT code, r²SCAN+SOC single point with density of states (10 atoms, 147 k-points, 1,176-point k-mesh for the density of states): 68 s on 16 vCPUs (AMD EPYC).", "Together these used 2.1 vCPU-hours."]}}